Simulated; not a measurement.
{"formula": "Pb2MgBr6", "space_group": "C2/m", "property": "electric field gradients and quadrupole couplings", "method": {"name": "r²SCAN+rVV10", "program": "dft", "known_error": "In our tests on 74 crystals, 83 quadrupole couplings of various elements lay typically 10% from the measured ones, and within 25% four times in five, though small ones can be far off."}, "notes": ["The gradients are for atoms at rest. Vzz is the tensor's principal value of largest size. A coupling is the size of eQVzz/h, for the isotope's tabulated quadrupole moment Q (Stone, IAEA, INDC(NDS)-0833, 2021). A site's number counts its element's sites in the structure's order.", "Spin–orbit coupling is left out, which can move the gradients at and beside Pb. In our tests it moved some heavy elements' by next to nothing, and Bi's in Bi₂Se₃ by over half.", "We haven't compared a gradient at Pb with measurement, so the known error doesn't cover it.", "The remaining notes are on the crystal's structure and ground state.", "Without spin–orbit coupling, the gap in r²SCAN+rVV10 of a halide of Tl or Pb is typically about 10% too narrow.", "With spin–orbit coupling a gap in r²SCAN+rVV10 is usually too narrow, so it needn't be nearer the real one than the gap without."], "caution": "Some of these results are doubtful; see the notes after them.", "structure": {"cell": {"a": 15.21, "b": 4.074, "c": 8.636, "beta": 88.85}, "sites": [["Pb", "4i", 0.3791, 0, 0.6077], ["Mg", "2a", 0, 0, 0], ["Br", "4i", -0.0352, 0, 0.3041], ["Br", "4i", 0.2506, 0, 0.3148], ["Br", "4i", 0.385, 0, 0.9538]], "relaxed_in": "r²SCAN+rVV10", "starting_structure": "a calculated one from the Alexandria database"}, "values": {"sites": {"Pb": {"Vzz_1e21_V_per_m2": 6.62, "asymmetry": 0.93}, "Mg": {"Vzz_1e21_V_per_m2": 0.37, "asymmetry": 0.09, "isotope": "25Mg", "quadrupole_coupling_size_MHz": 1.8, "highest_NQR_line_MHz": 0.54}, "Br1": {"Vzz_1e21_V_per_m2": 5.61, "asymmetry": 0.69, "Vzz_axis": "towards a neighbouring Mg", "isotope": "79Br", "quadrupole_coupling_size_MHz": 41.9, "highest_NQR_line_MHz": 22.5}, "Br2": {"Vzz_1e21_V_per_m2": -14.7, "asymmetry": 0.36, "Vzz_axis": "at 83° to its shortest bond (to Pb)", "isotope": "79Br", "quadrupole_coupling_size_MHz": 110, "highest_NQR_line_MHz": 56.0}, "Br3": {"Vzz_1e21_V_per_m2": -10.4, "asymmetry": 0.19, "Vzz_axis": "at 55° to its shortest bond (to Mg)", "isotope": "79Br", "quadrupole_coupling_size_MHz": 77.8, "highest_NQR_line_MHz": 39.1}}}, "ground_state": {"method": "r²SCAN+rVV10", "program": "dft", "energy_above_hull_meV_per_atom": 27, "magnetic_order": "none"}, "notes_on_the_results": {"notes": ["By Löwdin's projections, Br1's p orbital along the axis of Vzz holds 1.85 electrons, and the two across it 1.84 each on average; Br2's p orbital along the axis of Vzz holds 1.87 electrons, and the two across it 1.73 each on average; Br3's p orbital along the axis of Vzz holds 1.92 electrons, and the two across it 1.83 each on average. These counts move charge from anions to cations, so they compare only between sites with like neighbours, and to about 0.03 electron. In our tests an imbalance of under 0.2 electron followed the gradient poorly.", "Where the asymmetry is near 1, Vzz's sign and axis say little.", "The remaining notes are on the crystal's structure and ground state.", "The crystal's relaxation moved far from the starting structure."]}, "run_times": {"this_property": ["r²SCAN+rVV10 single point with electric field gradients (9 atoms, 162 k-points): 13 s on 16 vCPUs (Intel Xeon).", "r²SCAN+rVV10 single point (9 atoms, 162 k-points): 10 s on 16 vCPUs (Intel Xeon).", "Together these used 6.1 vCPU-minutes."]}}